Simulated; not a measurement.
{"formula": "MgCrP4O12", "space_group": "C2/c", "property": "magnetic ground state among collinear orders", "method": {"name": "r²SCAN+U (U = 1 eV on Cr)", "program": "dft", "known_error": "On oxides and halides with a U in our tests, it told rightly whether a magnet has a net moment or is an antiferromagnet in 158 of 184, missed measured ordered moments by 0.3 μB on average, and gave an order to 10 of 11 that really have none. Its competing phases and elements may have used one too. Put on one zero, their energies agreed within 0.13 meV per atom in nine of ten, but about one magnetic run in fifty ended in another state."}, "notes": ["The moments are spins alone, and a site's is that within a sphere whose radius is about 0.4 of its atom's shortest bond.", "In our tests on oxides, the gap in r²SCAN with a U missed measured ones by 0.5 eV on average, and was about as often too wide as too narrow."], "caution": "Some of these results are doubtful; see the notes after them.", "values": {"magnetic_order": "ferromagnetic", "kind_of_order_is_decided_in_this_method": false, "net_moment_μB_per_formula_unit": 4.0, "magnetisation_T": 0.21, "site_moments_μB": {"Cr": 3.15}, "list_of_orders": [{"order": "spins opposed in all of the Cr–Cr pairs at 5.65 Å, none at 6.46 Å and all at 7.39 Å", "energy_meV_per_magnetic_atom": 0.0}, {"order": "parallel spins", "energy_meV_per_magnetic_atom": 0}, {"order": "spins opposed in half of the Cr–Cr pairs at 5.65 Å, half at 6.46 Å and all at 7.39 Å", "energy_meV_per_magnetic_atom": 0.7}, {"order": "spins opposed in half of the Cr–Cr pairs at 5.65 Å, half at 6.46 Å and none at 7.39 Å", "energy_meV_per_magnetic_atom": 0.7}]}, "structure": {"cell": {"a": 12.267, "b": 8.253, "c": 9.935, "beta": 119.89}, "sites": [["Mg", "4e", 0, 0.5523, 0.25], ["Cr", "4c", 0.25, 0.25, 0], ["P", "8f", 0.0083, 0.2385, 0.475], ["P", "8f", 0.1972, 0.0056, 0.6903], ["O", "8f", 0.0332, 0.3803, 0.4053], ["O", "8f", 0.0321, 0.2605, 0.9067], ["O", "8f", 0.0918, 0.1242, 0.1628], ["O", "8f", 0.1312, 0.1259, 0.5463], ["O", "8f", 0.2008, 0.424, 0.8283], ["O", "8f", 0.2364, 0.0858, 0.84]], "relaxed_in": "r²SCAN+U (U = 1 eV on Cr)", "starting_structure": "a calculated one from the Materials Project"}, "ground_state": {"method": "r²SCAN+U", "program": "dft", "energy_above_hull_meV_per_atom": 35}, "notes_on_the_results": {"notes": ["By their coarse meshes of k-points, the list's energies can be several meV off.", "The magnetic order is undecided, since the lowest states are too close to rank with confidence. One of them has opposed spins and no net moment, and the values are for another.", "This is the lowest state found from seven collinear starts. The list's distances and energies, per Cr, are from rougher runs with fewer k-points, on the structure relaxed from parallel spins. With the full k-points, and relaxed only where that promised a gain, the best other state lies within 0.1 meV per Cr of it. In the rougher runs, an opposed order at +1.4 meV per Cr has a gap in r²SCAN+U that is 0.30 eV wider than parallel spins'. The list leaves out further states, from +1.0 up.", "The electrons with a U may settle in several states, and this is the lowest that a search found in this cell."]}}